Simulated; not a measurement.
{"formula": "RbPuSiS4", "space_group": "P-1", "property": "orbital make-up of the electronic states", "method": {"name": "r²SCAN+rVV10, with Löwdin's projections of the states", "program": "our DFT code", "known_error": "In our tests on 61 crystals, our DFT code and VASP agreed within 0.05 eV on a centre and 1 point on a share nine times in ten, but another choice of orbitals often changes a share by 10 to 60% of itself, and typically moves a centre by 0.1 eV, or by 0.3 for an early metal's d and 0.7 for a metal's p."}, "notes": ["Our DFT code projects the states on free atoms' orbitals, made orthogonal by Löwdin's method, and our own script averages over energy, so counts and shares are approximate.", "A shell's centre is the mean energy of the middle 80% of its filled states, over all its element's atoms, and its marks are the means around their 10% and 90% points. Its count includes its share of the bonds, so a formally empty shell has one too.", "Energies are from the valence-band top, and states are counted down to −12 eV, or −17 for Rb 4p, Pu 6d, Si 3p and S 3p. A shell may have gaps between its marks, so its centre is a mean and needn't be a level. Weight in a distant band can pull a mark far out, and the centre too.", "In reality the 5f states of Pu are much changed by spin–orbit coupling and by correlation, which are left out, so their figures are only a rough guide.", "The shares of the highest filled and the lowest empty state are means over any states that are degenerate with them. Those within 0.3 eV can differ, since a flatter band nearby can outweigh that state.", "The rest of the states lies in shells that aren't named, such as most elements' outer s, or in no orbital, as between the atoms. Most metals' empty p shells aren't projected on, so their neighbours' counts and shares take in part of that weight.", "The d shell of Pu is wide enough to take in part of the neighbours' states, so its weight in the filled states can be too high.", "These states are calculated without spin–orbit coupling, which would split Rb 4p.", "The remaining notes are on the crystal's structure and ground state.", "A partly filled 5f shell has several states in r²SCAN, and a calculation can end in one that is up to 0.1 eV per atom above the lowest, with another gap and another ranking of the magnetic orders. An order of the 5f electrons can distort a crystal far more here than it really does: in our tests it strained a cubic one by 3.5%.", "r²SCAN puts the filled 5f levels of plutonium too high and the empty ones too low, so the real gap may be much wider than r²SCAN's.", "With spin–orbit coupling a gap in r²SCAN+rVV10 is usually too narrow, so it needn't be nearer the real one than the gap without.", "r²SCAN+rVV10 can choose the wrong magnetic order, or give one to a crystal that really has none."], "caution": "The crystal's structure or ground state is in some doubt; see the notes after the results.", "values": {"filled_shells": {"Rb 4p": {"electrons_per_atom": 6.0, "centre_eV": -10.94, "lower_mark_eV": -11.0, "upper_mark_eV": -10.9}, "Pu 6d": {"electrons_per_atom": 1.9, "centre_eV": null, "lower_mark_eV": null, "upper_mark_eV": -1.9}, "Pu 5f": {"electrons_per_atom": 5.3, "centre_eV": -0.64, "lower_mark_eV": -2.0, "upper_mark_eV": -0.1}, "Si 3p": {"electrons_per_atom": 2.2, "centre_eV": null, "lower_mark_eV": null, "upper_mark_eV": -3.9}, "S 3p": {"electrons_per_atom": 4.7, "centre_eV": -2.91, "lower_mark_eV": -5.4, "upper_mark_eV": -1.5}}, "shares_within_0.3_eV_of_the_valence_band_top_percent": {"Pu 5f": 92, "S 3p": 6, "Pu 6d": 1, "the rest": 1}, "shares_within_0.3_eV_of_the_conduction_band_bottom_percent": {"Pu 5f": 90, "S 3p": 6, "Pu 6d": 2, "the rest": 2}, "shares_of_the_highest_filled_state_percent": {"Pu 5f": 85, "S 3p": 13, "Pu 6d": 1, "the rest": 1}, "shares_of_the_lowest_empty_state_percent": {"Pu 5f": 94, "S 3p": 3, "Pu 6d": 2, "the rest": 1}, "other_spins_edge_below_the_valence_band_top_eV": 1.08, "other_spins_edge_above_the_conduction_band_bottom_eV": 1.6, "top_and_bottom_have_opposite_spins": false}, "structure": {"cell": {"a": 6.458, "b": 6.64, "c": 8.888, "alpha": 89.67, "beta": 71.6, "gamma": 85.09}, "sites": [["Rb", "2i", 0.2267, 0.25, 0.0638], ["Pu", "2i", 0.2683, 0.2857, 0.5477], ["Si", "2i", 0.287, 0.7477, 0.3218], ["S", "2i", 0.0869, 0.764, 0.1755], ["S", "2i", 0.0949, 0.7267, 0.5644], ["S", "2i", 0.4821, 0.5111, 0.7275], ["S", "2i", 0.4884, 0.9901, 0.2966]], "relaxed_in": "r²SCAN+rVV10", "starting_structure": "a calculated one from the Alexandria database"}, "ground_state": {"method": "r²SCAN+rVV10", "program": "our DFT code", "energy_above_hull_meV_per_atom": 0, "magnetic_order": "ferromagnetic", "kind_of_order_is_decided_in_this_method": false}, "notes_on_the_results": {"notes": ["Part of Pu 6d lies far down, among the s bands, which pull its lower mark down to −13.3 eV, and can pull its centre too, which comes out at −5.27 eV, so neither is given as a value.", "Part of Si 3p lies far down, among the s bands, which pull its lower mark down to −13.0 eV, and can pull its centre too, which comes out at −7.39 eV, so neither is given as a value.", "The highest energy at which Rb 4p holds most of the states is −10.82 eV, and the next band begins 3.30 eV above that.", "The remaining notes are on the crystal's structure and ground state.", "The crystal's relaxation began in space group P2_1/m with 14 atoms in the primitive cell, and didn't keep that symmetry.", "The ground state's moments on plutonium are the spins alone, without the orbital moments that spin–orbit coupling brings. The real moments on plutonium, and their order, may be quite different, or they may vanish.", "The magnetic order is undecided, since an order that lay near or below parallel spins in rougher runs has no final run on this structure."]}, "run_times": {"this_property": ["Our DFT code, r²SCAN+rVV10 single point with density of states (28 atoms, 60 k-points, 315-point k-mesh for the density of states, spin-polarised): 31 min on 16 vCPUs (Intel Xeon)."]}}